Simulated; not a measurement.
{"formula": "Ti2GeO6", "space_group": "P4_2/mnm", "property": "electric field gradients and quadrupole couplings", "method": {"name": "r²SCAN", "program": "dft", "known_error": "In our tests on 74 crystals, 83 quadrupole couplings of various elements lay typically 10% from the measured ones, and within 25% four times in five, though small ones can be far off."}, "notes": ["The gradients are for atoms at rest. Vzz is the tensor's principal value of largest size. A coupling is the size of eQVzz/h, for the isotope's tabulated quadrupole moment Q (Stone, IAEA, INDC(NDS)-0833, 2021). A site's number counts its element's sites in the structure's order.", "The remaining notes are on the crystal's structure and ground state.", "The gap in r²SCAN is typically 20 to 30% too narrow, by our tests."], "caution": "Some of these results are doubtful; see the notes after them.", "structure": {"cell": {"a": 4.534, "c": 8.807}, "sites": [["Ti", "4e", 0, 0, 0.3344], ["Ge", "2a", 0, 0, 0], ["O", "4f", 0.2996, 0.2996, 0], ["O", "8j", 0.3077, 0.3077, 0.3385]], "relaxed_in": "r²SCAN", "starting_structure": "a calculated one from the Alexandria database"}, "values": {"sites": {"Ti": {"Vzz_1e21_V_per_m2": -2.16, "asymmetry": 0.75, "Vzz_axis": "along c", "isotope": "49Ti", "quadrupole_coupling_size_MHz": 12.9, "highest_NQR_line_MHz": 2.6}, "Ge": {"Vzz_1e21_V_per_m2": 4.08, "asymmetry": 0.36, "isotope": "73Ge", "quadrupole_coupling_size_MHz": 19.3, "highest_NQR_line_MHz": 3.19}, "O1": {"Vzz_1e21_V_per_m2": 6.81, "asymmetry": 0.65, "isotope": "17O", "quadrupole_coupling_size_MHz": 4.21, "highest_NQR_line_MHz": 1.18}, "O2": {"Vzz_1e21_V_per_m2": 6.07, "asymmetry": 0.83, "isotope": "17O", "quadrupole_coupling_size_MHz": 3.76, "highest_NQR_line_MHz": 1.02}}}, "ground_state": {"method": "r²SCAN", "program": "dft", "energy_above_hull_meV_per_atom": 34, "magnetic_order": "none"}, "notes_on_the_results": {"notes": ["Where the asymmetry is near 1, Vzz's sign and axis say little."]}, "run_times": {"this_property": ["r²SCAN single point with electric field gradients (18 atoms, 192 k-points): 10 s on 4 vCPUs (AMD EPYC)."]}}